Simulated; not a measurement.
{"formula": "NiCu5Ge2", "space_group": "Pbam", "property": "optical response and colour of a metal", "method": {"name": "r²SCAN", "program": "dft", "known_error": "In our tests on 21 metals, its reflectance near 633 nm missed the measured one by 4 percentage points in the median, but by 19 to 28 in copper, TiN and AuAl₂, and in an earlier test by 38 in VN."}, "notes": ["The spectrum is that of independent particles, without local fields or spin–orbit coupling. The free electrons' damping isn't calculated, but taken as 0.1 eV. The transitions between bands are smeared by 0.1 eV, and their lifetimes, which would smooth peaks and dips, are left out.", "A reflectance is a flat surface's at normal incidence, and the colour is that of its mirror reflection in daylight. They and ε are means over polarisations. The film is free-standing and has that mean ε, and the sunlight is AM1.5G. The sphere is far smaller than the wavelength, and a value for a range is a mean over photon energy.", "r²SCAN puts the filled d bands of Cu too high, so any transitions from them begin too low, in a true metal by some tenths of an eV.", "The lowest plasmon is taken as the first energy at which ε₁ rises through zero with an ε₂ under 2, or under 5 if that zero is sharp. The strongest peak of energy loss can lie far higher. Over 8 eV ε₁ often grazes zero, so the plasmon can be many eV wide, and another zero could have counted. Its energy hasn't been tested against measurement."], "structure": {"cell": {"a": 5.179, "b": 10.381, "c": 3.603}, "sites": [["Ni", "2a", 0, 0, 0], ["Cu", "2c", 0, 0.5, 0], ["Cu", "4g", 0.0167, 0.2498, 0], ["Cu", "4h", 0.2357, 0.6286, 0.5], ["Ge", "4h", 0.2308, 0.8819, 0.5]], "relaxed_in": "r²SCAN", "starting_structure": "a calculated one from the Alexandria database"}, "values": {"unscreened_plasma_energy_of_free_electrons_eV": 6.43, "least_unscreened_plasma_energy_over_polarisations_eV": 6.08, "polarisation_of_plasmon_and_onset": "none, as they are those of the mean ε", "lowest_plasmon_eV": 17.25, "interband_onset_eV": null, "reflectance_percent": {"450 nm": 47, "550 nm": 63, "633 nm": 70, "650 nm": 72}, "permittivity_at_633_nm": {"ε1": -12, "ε2": 12}, "interband_ε2": {"0.5 eV": 80, "0.75 eV": 40, "1 eV": 31, "1.25 eV": 25, "1.5 eV": 17, "2 eV": 11, "3 eV": 9.0, "5 eV": 8.5}, "plasmonic_quality_−ε1/ε2_at_633_nm": 1.0, "colour_CIELAB": {"L*": 83, "a*": 1, "b*": 14, "C*": 14}, "sunlight_absorbed_by_an_opaque_piece_percent": 28, "daylight_through_a_10_nm_film_percent": 36, "width_of_hyperbolic_range_eV": 0.0, "absorption_of_a_small_sphere_in_water_um2_per_um3": {"400 to 700 nm": 24, "700 to 1350 nm": 3.2}, "mean_interband_ε2_from_800_to_2500_nm": 34}, "ground_state": {"method": "r²SCAN", "program": "dft", "energy_above_hull_meV_per_atom": 57, "magnetic_order": "none"}, "notes_on_the_results": {"notes": ["The free electrons' plasma energy is 6.43 eV (6.6 along a, 6.1 along b and 6.6 along c). The mean ε₁ first rises through zero at 3.37 eV, but with an ε₂ of 9.4 that is too damped to count as a plasmon. The lowest zero that is sharp, or has little loss, is the plasmon at 17.25 eV.", "The mean ε₂ of the transitions between bands is already over 1 at 0.3 eV, the lowest energy that is looked at, so no onset is given. A clear window, in which it stays under 1 just above the plasmon, is looked for only where the plasmon lies under 5 eV.", "At 633 nm, depending on the polarisation, it reflects 66% along a, 70% along b and 75% along c, a contrast of 8 points by the unrounded values.", "The absorption of a small sphere of it in water has no strong, clear peak between 0.5 and 5 eV, but rises to 58 μm² per μm³ by 5 eV. The sphere's plasmon needs ε₁ near −3.5 and a small ε₂.", "From 3.55 eV to 3.76 eV, ε₁ is negative for one polarisation and positive for another, and that is the widest of several such stretches. But to count as hyperbolic it has to be larger in size than ε₂ in both, and no such range is 0.05 eV wide. Within that stretch it comes nearest at 3.62 eV, where ε is 0.36 + 10i along a, 0.32 + 10i along b and −0.36 + 10i along c."]}, "run_times": {"this_property": ["r²SCAN single point with independent-particle optics (16 atoms, 288 k-points, 144-point k-mesh for the optics, 217 bands, k·p interpolation between the k-points): 5.1 min on 4 vCPUs (Intel Xeon)."]}}